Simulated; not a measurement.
{"formula": "ZnSnP2O7", "space_group": "P-1", "property": "effective masses", "method": {"name": "r²SCAN without spin–orbit coupling or phonons, as the bare bands' conductivity masses, averaged over each edge's carriers at 300 K", "program": "The DFT code and BoltzTraP2 26.3.1", "known_error": "In our tests against HSE06 with spin–orbit coupling, r²SCAN's mean masses were 8% off for the electrons of 12 semiconductors and 13% off for the holes of nine, which were mostly too light."}, "notes": ["A carrier's mass is the harmonic mean over directions.", "The distance to the next band is the least at one k-point, among the states within 0.1 eV of the edge.", "Coordinates of k are in the reciprocal axes of the conventional cell.", "The remaining notes are on the crystal's structure and ground state.", "The gap in r²SCAN is typically 20 to 30% too narrow, by our tests."], "caution": "The crystal's structure or ground state is in some doubt; see the notes after the results.", "structure": {"cell": {"a": 6.36, "b": 7.093, "c": 7.469, "alpha": 86.88, "beta": 73.12, "gamma": 77.52}, "sites": [["Zn", "2i", 0.0649, 0.2923, 0.4325], ["Sn", "2i", 0.2096, 0.82, 0.9048], ["P", "2i", 0.2242, 0.3762, 0.7829], ["P", "2i", 0.3332, 0.8852, 0.3193], ["O", "2i", 0.0906, 0.2965, 0.9604], ["O", "2i", 0.0845, 0.4422, 0.6424], ["O", "2i", 0.1859, 0.8332, 0.5058], ["O", "2i", 0.3036, 0.7869, 0.1558], ["O", "2i", 0.317, 0.1031, 0.2965], ["O", "2i", 0.3423, 0.5307, 0.8125], ["O", "2i", 0.4123, 0.1993, 0.6741]], "relaxed_in": "r²SCAN", "starting_structure": "a calculated one from the Alexandria database"}, "values": {"electron_mass_mₑ": 1.5, "electron_masses_by_direction_mₑ": {"at 20° from [1−1−1]": 0.65, "at 5° from [01−1]": 3.5, "at 9° from [111]": 4.4}, "electron_density_of_states_mass_mₑ": 3.3, "effective_density_of_conduction_states_at_300_K_per_cm3": 1.5e+20, "conduction_bottom_at": "near k = (0.25, 0.15, 0.24)", "distance_to_the_next_conduction_band_eV": 0.37, "hole_mass_mₑ": 2.0, "hole_masses_by_direction_mₑ": {"at 3° from c": 0.83, "at 4° from b": 4.8, "at 4° from the normal to the bc plane": 15}, "hole_density_of_states_mass_mₑ": 3.3, "effective_density_of_valence_states_at_300_K_per_cm3": 1.5e+20, "valence_top_at": "zone-boundary point k = (0.5, 0, 0.5)", "distance_to_the_next_valence_band_eV": 0.55}, "ground_state": {"method": "r²SCAN", "program": "dft", "energy_above_hull_meV_per_atom": 52, "magnetic_order": "none"}, "notes_on_the_results": {"notes": ["The remaining notes are on the crystal's structure and ground state.", "Another structure of this formula, one from the Materials Project in space group P2_1/c, lies 20 meV per atom below the crystal."]}, "run_times": {"this_property": ["r²SCAN single point with band energies, 5 runs (22 atoms, 36 k-points): from 15 s (bands at 88 k-points) to 23 s (bands at 320 k-points) on 16 vCPUs (AMD EPYC), summing to 92 s.", "r²SCAN single point with band energies (22 atoms, 36 k-points, bands at 1 k-point): 15 s on 4 vCPUs (AMD EPYC).", "BoltzTraP2, band interpolation and Boltzmann transport (22 atoms, 3 bands, 595 irreducible k-points): 9 s on 4 vCPUs (AMD EPYC).", "Together these used 26 vCPU-minutes."]}}